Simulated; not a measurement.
{"formula": "CrFeRh2", "space_group": "I4/mmm", "property": "relaxed structure and formation energy", "method": {"name": "r²SCAN", "program": "dft", "known_error": "On magnetic metals in our tests, it missed measured formation enthalpies by 0.08 eV per atom and volumes by 2% on average. Its competing phases and elements may have used any of our builds. Put on one zero, their energies agreed within 0.13 meV per atom in nine of ten, but about one magnetic run in fifty ended in another state."}, "notes": ["A learned potential took the relaxation's first steps, and DFT finished it. No distortion of lower symmetry was looked for, except any that an order of spins or orbitals brings, so the crystal may be unstable against one.", "The hull is built from a list of measured and predicted phases of these elements, in the same method. Most of those were relaxed by a learned potential and then loosely by DFT, which in a few left the potential's cell as it was.", "In our tests the cohesive energies of 22 transition metals missed by 0.4 eV per atom on average, and a compound carries its elements' errors in proportion.", "The states at the Fermi level are averaged over about 0.1 eV.", "The formation energy is relative to antiferromagnetic bcc Cr, ferromagnetic bcc Fe and fcc Rh.", "Our list of phases has no other structure of this formula, so none was compared.", "r²SCAN puts the magnetic metals Cr, Fe and Co too low in energy beside many of their compounds, so one that has been made can seem unstable, most of all where that element is among its competing phases. In our tests, the formation energies of CoSb, Co₂P, Zr₂Co, HfCo₂, FeGe, FeSi and Cr₃Si lay about 0.1 to 0.2 eV per atom above measured ones, but those of Pt's alloys with Cr or Fe (CrPt₃, FePt, FePt₃ and Fe₃Pt) lay about as far below.", "r²SCAN can give a metal moments that are too large, or that the real one lacks, and can choose the wrong order."], "values": {"formation_energy_eV_per_atom": -0.177, "energy_above_hull_meV_per_atom": 15, "cohesive_energy_eV_per_atom": 4.94, "band_gap_eV": 0.0, "states_at_fermi_level_per_eV_per_atom": 0.65, "unenhanced_sommerfeld_coefficient_mJ_per_K2_per_mol_of_atoms": 1.53, "density_g_per_cm3": 9.83, "volume_Å3_per_atom": 13.24, "magnetic_order": "antiferromagnetic", "kind_of_order_is_decided_in_this_method": true, "net_moment_μB_per_formula_unit": 0.0, "dimensions_of_bonding": 3, "is_polar": false, "nearest_neighbours_Å": {"Cr–Rh": 2.62, "Fe–Rh": 2.62}, "neighbours": {"Cr": "8 Rh at 2.62 Å and 4 Fe at 2.73 Å [cuboctahedron]", "Fe": "8 Rh at 2.62 Å and 4 Cr at 2.73 Å [cuboctahedron]", "Rh": "4 Cr at 2.62 Å, 4 Fe at 2.62 Å and 4 Rh at 2.73 Å [cuboctahedron]"}, "shortest_distances_of_other_pairs_Å": {"Cr–Cr": 3.86, "Fe–Fe": 3.86}, "lowest_mixture_of_other_formulas": [{"formula": "CrRh", "space_group": "P4/mmm", "share_of_atoms": 0.5, "formation_energy_eV_per_atom": -0.15, "structure_is_by_analogy": true}, {"formula": "FeRh", "space_group": "Pm-3m", "share_of_atoms": 0.5, "formation_energy_eV_per_atom": -0.235, "structure_is_from": "the Materials Project"}], "energy_above_that_mixture_meV_per_atom": 15}, "structure": {"cell": {"a": 3.86, "c": 7.109}, "sites": [["Cr", "2a", 0, 0, 0], ["Fe", "2b", 0, 0, 0.5], ["Rh", "4d", 0, 0.5, 0.25]], "relaxed_in": "r²SCAN", "before_relaxation": {"source": "a calculated one from the Open Quantum Materials Database", "space_group": "I4/mmm", "cell": {"a": 3.819, "c": 7.24}, "sites": [["Cr", "2a", 0, 0, 0], ["Fe", "2b", 0, 0, 0.5], ["Rh", "4d", 0, 0.5, 0.25]]}}, "notes_on_the_results": {"notes": ["The relaxed crystal is itself among the listed phases, one from OQMD."]}, "run_times": {"relaxation_and_ground_state": ["The learned potential PET-OMat, first guess at the structure, which DFT may not use (4 atoms): 6 s on 4 vCPUs (AMD EPYC).", "r²SCAN single point, 22 runs: from 5 s (4 atoms, 8×8×8 k-mesh, light settings) to 28 s (8 atoms, 768 k-points, spin-polarised) on 4 vCPUs (AMD EPYC), summing to 5.1 min.", "r²SCAN relaxation, 4 runs (4 atoms, spin-polarised): from 16 s (9×9×9 k-mesh, 5 steps) to 32 s (800 k-points, 11 steps) on 4 vCPUs (AMD EPYC), summing to 89 s.", "r²SCAN relaxation, 11 runs (spin-polarised): from 9 s (4 atoms, 16×16×16 k-mesh, 4 steps) to 58 s (16 atoms, 1,024 k-points, 4 steps) on 16 vCPUs, summing to 3.5 min.", "r²SCAN single point with band energies (8 atoms, 810 k-points, bands at 205 k-points, spin-polarised): 19 s on 16 vCPUs (AMD EPYC).", "Together these used 88 vCPU-minutes."]}}